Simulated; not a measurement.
{"formula": "Ta3I7", "space_group": "Cmce", "property": "band gap", "method": {"name": "HSE06, without phonons or spin–orbit coupling, but for the values that name the coupling", "program": "dft", "known_error": "We have no test on such crystals, and in our tests on other compounds of early transition metals HSE06 was usually wider than the measured gap, mostly an edge of absorption, by 0.4 to 1.0 eV."}, "notes": ["HSE06's band edges were sought on its k-mesh, at points where the ground state's bands lie at or near their edges, and where its own levels pointed to a narrower gap. So a place that symmetry doesn't fix is usually taken from those bands, and is only rough.", "The change that spin–orbit coupling makes to the gap is from HSE06 made self-consistent with it.", "Coordinates of k are in the reciprocal axes of the conventional cell."], "values": {"band_gap_eV": 1.26, "gap_type": "indirect", "valence_top_at": "Γ", "conduction_bottom_at": "near k = (0.45, 0, 0)", "least_direct_gap_eV": 1.3, "least_direct_gap_at": "Γ", "band_gap_with_spin_orbit_eV": 1.24, "least_direct_gap_with_spin_orbit_eV": 1.28}, "structure": {"cell": {"a": 15.112, "b": 14.583, "c": 12.603}, "sites": [["Ta", "8f", 0, 0.1051, 0.0727], ["Ta", "16g", 0.1026, 0.0542, 0.8949], ["I", "8d", 0.2577, 0, 0], ["I", "8e", 0.25, 0.3588, 0.25], ["I", "8f", 0, 0.135, 0.734], ["I", "16g", 0.1229, 0.0967, 0.24], ["I", "16g", 0.1234, 0.2291, 0.9859]], "relaxed_in": "r²SCAN+rVV10", "starting_structure": "a measured one from the Crystallography Open Database"}, "ground_state": {"method": "r²SCAN+rVV10", "program": "dft", "energy_above_hull_meV_per_atom": 0, "band_gap_eV": 0.92, "band_gap_with_spin_orbit_eV": 0.9, "magnetic_order": "none"}, "notes_on_the_results": {"notes": ["At their nearest, the two edges' k-points lie 0.19 Å⁻¹ apart."]}, "run_times": {"this_property": ["HSE06 single point with band energies, 2 runs (40 atoms, 4 k-points): 65 s (bands at 1 k-point) and 1.7 min (bands at 6 k-points) on 32 vCPUs (Intel Xeon).", "HSE06 single point (40 atoms, 4 k-points): 73 s on 32 vCPUs (Intel Xeon).", "HSE06+SOC single point with band energies (40 atoms, 4 k-points, bands at 1 k-point): 8.3 min on 32 vCPUs (Intel Xeon).", "Together these used 6.6 vCPU-hours."]}}